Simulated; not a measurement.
{"formula": "InGeS3", "space_group": "P-31m", "property": "surface energy and band edges", "of": {"face": "(2 -1 -1 5)", "termination": "Ge0.5S1.5 (out of InGeS3), with InGe0.5S1.5 (out of InGeS3) at 1.18 Å and InGeS3 at 2.35 Å beneath it as cut"}, "method": {"name": "r²SCAN+rVV10 on a slab, with HSE06 for the band edges that are marked so", "program": "dft", "known_error": "In our tests on ten faces, ionisation energies were on average 0.4 eV off in HSE06 and 0.8 in r²SCAN, and up to 1.1 and 1.7 too low (MgO), and seven faces' affinities 0.3 and 0.4 eV off on average, and up to 0.9 and 1.2; the surface energy is untested."}, "notes": ["Layers, chains or molecules can stay where the learned potential left them, with forces under the limit, so the outer atoms' moves are unsure.", "The cut isn't flat, but goes round some atoms.", "The cut breaks 2.2 In–S (2.67 Å) and 1.1 Ge–S (2.22 Å) bonds per nm², for the two new faces together.", "The slab is bare and stoichiometric. A learned potential (PET-OMat) chose its cut and starting positions, from which r²SCAN+rVV10 relaxed it, with its middle held. A reconstruction may have been missed.", "The remaining notes are on the crystal's structure and ground state.", "The gap in r²SCAN+rVV10 is typically 20 to 30% too narrow, by our tests."], "caution": "Some of these results are doubtful; see the notes after them.", "structure": {"cell": {"a": 6.298, "c": 6.549}, "sites": [["In", "2c", "1/3", "2/3", 0], ["Ge", "2e", 0, 0, 0.1782], ["S", "6k", 0.3433, 0, 0.2581]], "relaxed_in": "r²SCAN+rVV10", "starting_structure": "a calculated one from the Alexandria database", "slab": {"atoms": 140, "thickness_A": 16.9, "surface_cell": {"a": 10.91, "b": 17.9, "gamma": 72.3}}}, "values": {"surface_energy_J_per_m2": 0.32, "ionisation_energy_eV": 6.28, "electron_affinity_eV": 4.84, "ionisation_energy_hse06_eV": 6.56, "electron_affinity_hse06_eV": 4.65, "gap_at_face_eV": 1.44, "tensile_surface_stress_averaged_over_directions_N_per_m": 0.2, "outer_atoms_move_out_from_slab_middle_A": {"Ge": -1.01, "S": {"least": -0.23, "greatest": -0.06}}}, "ground_state": {"method": "r²SCAN+rVV10", "program": "dft", "energy_above_hull_meV_per_atom": 6, "magnetic_order": "none"}, "notes_on_the_results": {"notes": ["Relaxing forms new Ge–S bonds of 2.26 Å in place of severed ones.", "It moves Ge atoms by up to 1.4 Å, so the values are of a face that has rearranged, and may no longer end as it was cut.", "Another cut of this face gives 0.42 J/m².", "The remaining notes are on the crystal's structure and ground state.", "The crystal lies 6 meV per atom above another structure of this formula, one from our own calculations in space group R-3."]}, "run_times": {"this_property": ["The learned potential PET-OMat, first guess at the structure, which DFT may not use (10 atoms): 10 s on 4 vCPUs (AMD EPYC).", "The learned potential PET-OMat, screening and relaxations of candidate slabs, 3 runs (at most 128 atoms): from 95 s (1 face) to 3.0 min (14 faces) on 16 vCPUs, summing to 7.1 min.", "r²SCAN+rVV10 relaxation in a fixed cell, 8 runs (cell with vacuum): from 9 s (20 atoms, 9 k-points, 4 steps) to 5.4 min (140 atoms, 9 k-points, 8 steps) on 16 vCPUs (AMD EPYC), summing to 12 min.", "r²SCAN+rVV10 single point, 6 runs: from 9 s (10 atoms, 4×4×4 k-mesh) to 22 s (30 atoms, 16 k-points, cell with vacuum) on 4 vCPUs (AMD EPYC), summing to 86 s.", "r²SCAN+rVV10 single point, 10 runs: from 17 s (10 atoms, 252 k-points) to 2.3 min (140 atoms, 9 k-points, cell with vacuum) on 16 vCPUs (AMD EPYC), summing to 9.8 min.", "r²SCAN+rVV10 single point with band energies, 4 runs (cell with vacuum): from 14 s (30 atoms, 16 k-points, bands at 7 k-points) to 4.3 min (140 atoms, 9 k-points, bands at 10 k-points) on 16 vCPUs (AMD EPYC), summing to 11 min.", "r²SCAN+rVV10 single point with band energies, 2 runs (10 atoms, bands at 1 k-point): 11 s (4×4×4 k-mesh) and 12 s (81 k-points) on 4 vCPUs (AMD EPYC).", "HSE06 single point with band energies (10 atoms, 81 k-points, bands at 1 k-point): 18 s on 16 vCPUs (Intel Xeon).", "HSE06 single point (20 atoms, 4 k-points, cell with vacuum): 57 s on 16 vCPUs (AMD EPYC).", "HSE06 single point, 3 runs (2 k-points, cell with vacuum): from 25 min (60 atoms) to 1.9 h (90 atoms) on 32 vCPUs, summing to 3.2 h.", "Together these used 112 vCPU-hours.", "These runs were for 4 cuts of its faces together."]}}